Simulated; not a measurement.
{"formula": "CuPS3", "space_group": "P4_2/mnm", "property": "effective masses", "method": {"name": "r²SCAN without spin–orbit coupling or phonons, as the bare bands' conductivity masses, averaged over each edge's carriers at 300 K", "program": "The DFT code and BoltzTraP2 26.3.1", "known_error": "We have no test on bands as narrow as its electrons', whose masses depend strongly on the functional, and whose real carriers often hop as small polarons, while in our tests the holes' masses of nine semiconductors were 13% off HSE06's."}, "notes": ["A carrier's mass is the harmonic mean over directions.", "The distance to the next band is the least at one k-point, among the states within 0.1 eV of the edge.", "Coordinates of k are in the reciprocal axes of the conventional cell.", "The remaining notes are on the crystal's structure and ground state.", "r²SCAN puts Cu's and Ag's filled d levels too high, so such a compound's gap is typically 0.6 to 1.1 eV too narrow, and can close."], "caution": "Some of these results are doubtful; see the notes after them.", "values": {"electron_mass_mₑ": 3.6, "electron_masses_by_direction_mₑ": {"in the ab plane": 2.6, "along c": 16}, "electron_density_of_states_mass_mₑ": 4.4, "effective_density_of_conduction_states_at_300_K_per_cm3": 2.4e+20, "conduction_bottom_at": "Z", "distance_to_the_next_conduction_band_eV": 0.0, "hole_mass_mₑ": 1.9, "hole_masses_by_direction_mₑ": {"in the ab plane": 1.4, "along c": 5.7}, "hole_density_of_states_mass_mₑ": 4.2, "effective_density_of_valence_states_at_300_K_per_cm3": 2.2e+20, "valence_top_at": "near k = (0.39, 0.39, 0)", "distance_to_the_next_valence_band_eV": 0.0}, "structure": {"cell": {"a": 5.318, "c": 14.904}, "sites": [["Cu", "4d", 0, 0.5, 0.25], ["P", "4e", 0, 0, 0.0957], ["S", "4f", 0.209, 0.209, 0], ["S", "8j", 0.2671, 0.2671, 0.3365]], "relaxed_in": "r²SCAN", "starting_structure": "a calculated one from the Materials Project"}, "ground_state": {"method": "r²SCAN", "program": "dft", "energy_above_hull_meV_per_atom": 0, "magnetic_order": "none"}, "notes_on_the_results": {"notes": ["Two bands meet at the conduction bottom.", "HSE06 puts the conduction bottom at Γ, so the electrons' masses may differ from these."]}, "run_times": {"this_property": ["r²SCAN single point with band energies, 6 runs (20 atoms, 32 k-points): from 8 s (bands at 24 k-points) to 39 s (bands at 251 k-points) on 16 vCPUs, summing to 2.1 min.", "r²SCAN single point with band energies (20 atoms, 32 k-points, bands at 2 k-points): 8 s on 4 vCPUs (AMD EPYC).", "BoltzTraP2, band interpolation and Boltzmann transport (20 atoms, 11 bands, 475 irreducible k-points): 13 s on 4 vCPUs (AMD EPYC).", "Together these used 36 vCPU-minutes."]}}